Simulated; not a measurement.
{"formula": "LuHCl", "space_group": "R-3m", "property": "Seebeck coefficient against doping and temperature", "of": {"carriers": "electrons"}, "method": {"name": "Boltzmann equation at a constant relaxation time, on HSE06's bands with spin–orbit coupling, as our own script fitted them to its levels and r²SCAN's", "program": "The DFT code and BoltzTraP2 26.3.1", "known_error": "In our tests on five undoped semimetals at 300 K, it had the wrong sign in two, and missed the measured coefficients by 8 to 79 μV/K, while it gave another, Fe₂VAl, a false gap of about 1 eV. In later tests with the DFT code on ScAs and WSi₂, whose bands overlap by over 1 eV, it had the right signs, and missed their small coefficients by up to 7 μV/K. Our only test on a doped crystal whose bands overlap by over 0.1 eV in r²SCAN was Cu₃SbSe₄, which is really a semiconductor, and there it missed measured coefficients by up to 370 μV/K. Our checks add no k-points between the lines that a note describes, so a value can occasionally be off by several times what they show, above all where many bands cross near an edge, as in a supercell."}, "notes": ["Each mass is that of one parabolic band with as many electrons and the same conductivity or Seebeck coefficient. Those are of the electrons alone, and count the undoped crystal's own among them.", "While one sign of carrier conducts, the coefficient depends on how the relaxation time changes with energy, and not on its length. The second set of values has scattering in proportion to the density of states, which in doped crystals missed measurements by more, nearly always falling short, and sometimes had the wrong sign. Among undoped semimetals it had the measured sign in CoSi, NbP, NbAs, TaAs and ScAs, but on r²SCAN's bands not in Fe₂VAl.", "Doping only moves the Fermi level in the static crystal's bands, which is crude at 10²¹ per cm³. Phonon drag and polarons are left out, and whether the crystal can be so doped or so heated isn't calculated."], "caution": "Some of these results are doubtful; see the notes after them.", "structure": {"cell": {"a": 3.61, "c": 26.827}, "sites": [["Lu", "6c", 0, 0, 0.1182], ["H", "6c", 0, 0, 0.1969], ["Cl", "6c", 0, 0, 0.3891]], "relaxed_in": "r²SCAN+rVV10", "starting_structure": "a calculated one from the Materials Project"}, "values": {"net_doping_per_cm3": [1e+18, 1e+19, 1e+20, 1e+21], "seebeck_coefficient_microvolt_per_K": {"300 K": [-21, -21, -22, -20], "600 K": [-29, -29, -32, -36], "900 K": [-32, -32, -35, -46]}, "seebeck_coefficient_with_scattering_by_density_of_states_microvolt_per_K": {"300 K": [56, 55, 44, -13], "600 K": [101, 101, 98, 23], "900 K": [96, 96, 98, 65]}, "seebeck_coefficient_by_axis_microvolt_per_K": {"a": {"300 K": [-20, -20, -22, -21], "600 K": [-28, -29, -31, -36], "900 K": [-31, -31, -34, -46]}, "c": {"300 K": [-43, -42, -32, 5], "600 K": [-81, -79, -69, -9], "900 K": [-104, -102, -92, -28]}}, "conductivity_over_relaxation_time_1e18_per_ohm_m_s": {"300 K": [53, 53, 55, 72], "600 K": [54, 54, 55, 72], "900 K": [56, 56, 57, 72]}, "conductivity_over_relaxation_time_by_axis_1e18_per_ohm_m_s": {"a": {"300 K": [78, 78, 80, 110], "600 K": [79, 80, 82, 110], "900 K": [82, 83, 84, 110]}, "c": {"300 K": [3.3, 3.3, 3.5, 3.7], "600 K": [2.5, 2.5, 2.7, 3.5], "900 K": [2.0, 2.0, 2.2, 3.0]}}, "undoped_seebeck_coefficient_microvolt_per_K": {"300 K": -21, "600 K": -29, "900 K": -32}, "undoped_seebeck_coefficient_with_scattering_by_density_of_states_microvolt_per_K": {"300 K": 56, "600 K": 101, "900 K": 96}, "undoped_seebeck_coefficient_by_axis_microvolt_per_K": {"a": {"300 K": -20, "600 K": -28, "900 K": -31}, "c": {"300 K": -43, "600 K": -81, "900 K": -104}}, "undoped_conductivity_over_relaxation_time_1e18_per_ohm_m_s": {"300 K": 53, "600 K": 54, "900 K": 56}, "undoped_conductivity_over_relaxation_time_by_axis_1e18_per_ohm_m_s": {"a": {"300 K": 77, "600 K": 79, "900 K": 82}, "c": {"300 K": 3.3, "600 K": 2.5, "900 K": 2.0}}, "undoped_carriers_of_each_sign_per_cm3": {"300 K": 4.8e+20, "600 K": 5e+20, "900 K": 5.3e+20}, "fermi_level_above_the_conduction_band_bottom_eV": {"300 K": [0.1, 0.1, 0.11, 0.2], "600 K": [0.08, 0.08, 0.1, 0.2], "900 K": [0.06, 0.06, 0.07, 0.19]}, "conductivity_mass_in_electron_masses": {"300 K": [0.84, 0.84, 0.85, 0.91], "600 K": [0.88, 0.88, 0.88, 0.93], "900 K": [0.91, 0.91, 0.91, 0.94]}, "seebeck_mass_in_electron_masses": {"300 K": [2.1, 2.1, 2.1, 1.9], "600 K": [2.0, 2.0, 2.0, 1.9], "900 K": [1.9, 1.9, 1.9, 1.8]}, "highest_power_factor_over_relaxation_time_1e10_W_per_m_K2_s": {"300 K": 3.2, "600 K": 9.2, "900 K": 15}, "doping_at_that_power_factor_per_cm3": {"300 K": 6e+20, "600 K": 1e+21, "900 K": 1e+21}, "seebeck_coefficient_at_that_power_factor_microvolt_per_K": {"300 K": -22, "600 K": -36, "900 K": -46}, "overlap_of_these_bands_eV": 0.55}, "ground_state": {"method": "r²SCAN+rVV10", "program": "dft", "energy_above_hull_meV_per_atom": 0, "magnetic_order": "none"}, "notes_on_the_results": {"notes": ["The bands are r²SCAN's, corrected by a fit to HSE06's own levels at 58 k-points. Near the edges the fit misses a point that is left out of it by about 2 meV, on average.", "The bands have an overlap of 0.55 eV, against an overlap of 0.53 eV in r²SCAN with spin–orbit coupling. A narrow gap or an overlap can change much with the method, and these results with it.", "Within 0.3 eV of their bottom, the conduction bands have minima at the zone-boundary point k = (0.5, 0, 0.5) (3 valleys). Here k is in the reciprocal axes of the conventional cell. Valleys with a barrier of under 15 meV between them count as one. Where two bands cross, the interpolation can make the crossing look like a valley.", "The sums count the calculated bands' states within 1.2 eV of the band edges, with BoltzTraP2's limit on the Fermi function's argument (fd._FD_XMAX) set to 60. For the second set, our script finds the mean squared velocity at each energy in bins of 0.005 meV, on up to eight randomly shifted k-meshes.", "BoltzTraP2 interpolated the bands from 992 k-points that symmetry leaves distinct, and misses further points near the edges by about 1 meV. The crystal's lattice planes lie up to 8.9 Å apart, so each k-point near a band edge was put on a line of 12 across the zone, at right angles to those planes. As a check, the sums were repeated with lines of half as many, and with a Fourier series that is smoother from one line to the next, and on a coarser mesh of the interpolated bands, each time with other random shifts. That changes the given tables of Seebeck coefficients and conductivities by 1% or less, with a coefficient's size taken as at least 86 μV/K and at most 500.", "If the real crystal has a gap, even HSE06 may leave it too narrow or closed, since the structure was relaxed without one, which can move the bonds that set it.", "The undoped crystal's own electrons and holes change the coefficient by 10 μV/K or more up to 10²¹ per cm³ at 300 K, up to 10²¹ at 600 K and up to 10²¹ at 900 K, and the second set's often at heavier doping and lower temperature too. Those values hang on the overlap, and on giving electrons and holes the same relaxation time.", "The undoped values hang on the overlap, and the coefficient above all on the assumption that electrons and holes have the same relaxation time. At 300, 600 and 900 K the two sets disagree even in its sign, so the bands alone don't settle it.", "The values without an axis are for grains of all orientations side by side. It can conduct under 5% as well along c as it does at best, so the coefficient there is of little use, and a few carriers of the other sign can set it.", "The highest power factor is sought among the dopings of 10¹⁷ to 10²¹ per cm³ that give the coefficient the carriers' own sign, and leave the Fermi level within 0.5 eV of the overlap. At 600 and 900 K it is still rising at one of those limits. At 300, 600 and 900 K its coefficient is under 100 μV/K in size, so the carriers' own conduction of heat would leave a poor thermoelectric."]}, "run_times": {"this_property": ["r²SCAN single point, 2 runs (6 atoms): 6 s (100 k-points) and 13 s (1,024 k-points) on 4 vCPUs (Intel Xeon).", "r²SCAN single point with band energies, 2 runs (6 atoms, 578 k-points): 10 s (bands at 18 k-points) and 25 s (bands at 267 k-points) on 4 vCPUs (Intel Xeon).", "r²SCAN single point with band energies (6 atoms, 578 k-points, bands at 776 k-points): 14 s on 16 vCPUs (Intel Xeon).", "r²SCAN+SOC single point with band energies, 8 runs (6 atoms, 675 k-points): from 5 s (bands at 6 k-points) to 31 s (bands at 132 k-points) on 16 vCPUs, summing to 2.0 min.", "Gaussian-process model of a hybrid's correction to the bands, 3 runs: 1 s each on 4 vCPUs (AMD EPYC), summing to 3 s.", "HSE06+SOC single point with band energies, 2 runs (6 atoms, 50 k-points, light settings): 86 s (bands at 28 k-points) and 87 s (bands at 20 k-points) on 16 vCPUs (Intel Xeon).", "r²SCAN+SOC single point with band energies, 3 runs (6 atoms, 675 k-points): from 14 s (bands at 154 k-points) to 16 s (bands at 155 k-points) on 16 vCPUs (Intel Xeon), summing to 45 s.", "BoltzTraP2, band interpolation and Boltzmann transport, 4 runs (6 atoms, 5 bands): from 15 s (769 irreducible k-points) to 28 s (992 irreducible k-points) on 4 vCPUs (AMD EPYC), summing to 74 s.", "BoltzTraP2, band interpolation and search for valleys (6 atoms, 5 bands, 534 irreducible k-points): 5 s on 4 vCPUs (AMD EPYC).", "Together these used 1.7 vCPU-hours."]}}